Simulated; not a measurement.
{"formula": "MgZnO2", "space_group": "Pmc2_1", "property": "a dopant's or impurity's charge states, levels and formation energy", "of": {"defect": "interstitial Al"}, "series": ["Guests between the atoms in MgZnO2 (Pmc2_1)", "Al between the atoms in different crystals"], "results": {"r²SCAN": {"method": {"name": "r²SCAN supercell at one k-point, searched from several starting structures in PBEsol, with more supplied afterwards, corrected for its size, and set against HSE06's band edges, with the energies of the states that are stable or nearly so from a larger supercell of 160 atoms", "program": "VASP 6.6.1 for the supercells and the alignment of the band edges, and our DFT code for the host's permittivities, gap in HSE06 and competing phases, with our own scripts for the search, the relaxations and the size correction", "known_error": "As it's run here, against 10 measured levels of interstitials (all in Si or Ge), this method was 0.08 eV off on average, or 7% of the gap (18% at worst), where guessing mid-gap is 27% off. Any that it didn't find in the gap (2) count as at its edge. That passed our mark. The tests of the method as it's run here weren't blind: the calculation, and our rules for which values count, were refined after results on those cases had been seen, though nothing was fitted to them. Formation energies were checked only for 8 interstitial 3d metals in Si, and were 0.43 eV (16%) from measured ones on average, and mostly too low.", "formation_energies": "They are VASP's, all lowered by 0.13 eV, which is our DFT code's difference from it on single points at a charge of +3, each with its own elements. That is because VASP's PAW files here are lighter."}, "values": {"host_band_gap_in_HSE06_eV": 3.87, "stable_charges": [3, 1], "further_charges_may_be_stable": true, "transition_levels": [{"charges": "+3/+1", "above_valence_band_eV": 3.48, "below_conduction_band_eV": 0.39}], "formation_energy_with_fermi_level_at_valence_band_top_eV": {"+3": -5.35, "+1": 1.61}, "growth_for_these_energies": {"favours_the_defect": "most", "chemical_potentials_from_elements_at_0_K_eV": {"Al": -3.57}, "in_equilibrium_with": ["the phases into which the crystal would decompose, in its place", "elemental Zn", "solid ZnO from the Materials Project", "solid ZnAl₂O₄ from the Materials Project"]}}, "bader_charges": {"method": "Bader's partition of r²SCAN's density in our DFT code, on VASP's structures and spins, in units of e. They are usually much smaller than formal charges.", "by_the_cell's_charge": {"+3": {"guest": 2.57, "nearest_neighbours": [{"element": "O", "count": 4, "mean_charge": -1.6, "in_the_perfect_crystal": -1.5}]}, "+1": {"guest": 2.56, "nearest_neighbours": [{"element": "O", "count": 4, "mean_charge": -1.65, "in_the_perfect_crystal": -1.5}]}}}}, "HSE06": {"method": {"name": "HSE06 supercell at one k-point, with the atoms relaxed from where r²SCAN left them after a search in PBEsol, and from the structures that were supplied afterwards, and corrected for its size, with r²SCAN's changes of energy in a larger supercell of 160 atoms", "program": "Our DFT code, after the semilocal runs in VASP 6.6.1, with our own scripts for the search, the relaxations and the size correction", "known_error": "As it's run here, against 9 measured levels of interstitials (all in Si or Ge), this method was 0.13 eV off on average, or 12% of the gap (28% at worst), where guessing mid-gap is 26% off. Any that it didn't find in the gap (2) count as at its edge. That missed our pass mark, since it lacked over a fifth of the levels. It gave no value for 1 more. The tests of the method as it's run here weren't blind: the calculation, and our rules for which values count, were refined after results on those cases had been seen, though nothing was fitted to them."}, "values": {"host_band_gap_eV": 3.87, "stable_charges": null, "transition_levels": [{"charges": "+3/+2", "above_valence_band_eV": null, "below_conduction_band_eV": null}, {"charges": "+2/+1", "above_valence_band_eV": null, "below_conduction_band_eV": null}, {"charges": "+1/0", "above_valence_band_eV": null, "below_conduction_band_eV": null}]}}, "DD-RSH-CAM": {"method": {"name": "DD-RSH-CAM supercell at one k-point, with the atoms relaxed from where r²SCAN left them after a search in PBEsol, and from the structures that were supplied afterwards, and corrected for its size, with r²SCAN's changes of energy in a larger supercell of 160 atoms", "program": "Our DFT code, after the semilocal runs in VASP 6.6.1, with our own scripts for the search, the relaxations and the size correction", "known_error": "As it's run here, against 9 measured levels of interstitials (all in Si or Ge), this method was 0.23 eV off on average, or 20% of the gap (54% at worst), and mostly too high, where guessing mid-gap is 26% off. Any that it didn't find in the gap (2) count as at its edge. That missed our pass mark, since it lacked over a fifth of the levels. It gave no value for 1 more. The tests of the method as it's run here weren't blind: the calculation, and our rules for which values count, were refined after results on those cases had been seen, though nothing was fitted to them."}, "values": {"host_band_gap_eV": 5.73, "stable_charges": null, "transition_levels": [{"charges": "+3/+1", "above_valence_band_eV": 5.03, "below_conduction_band_eV": 0.7}, {"charges": "+1/0", "above_valence_band_eV": null, "below_conduction_band_eV": null}]}}}, "formation_energy_from_the_elements_in_mid_gap": {"about": "The guest comes from its element at 0 K, and any atom that it replaces returns to its own, so no compound limits their chemical potentials. The Fermi level is in the middle of HSE06's gap, and each method has its own lowest charge there. The elements have r²SCAN's structures and magnetic orders in each method, but for weak moments and moves worth under 0.05 eV, and any change that r²SCAN found in a larger supercell is added in each, unless the notes on HSE06 say otherwise. Unless it's noted otherwise, the r²SCAN and rev-vdW-DF2 values are VASP's, shifted by our DFT code's difference from it on single points in r²SCAN. The HSE06 value comes from the same code and supercells as its levels, with no dispersion forces. The rev-vdW-DF2 value comes from single points in VASP on r²SCAN's structures and spins, at each charge within 0.5 eV of the lowest in r²SCAN. HSE06's and rev-vdW-DF2's formation energies haven't been checked against measurements."}, "explaining_quantities": {"about": "These are for the first supercell, and the charges that came out stable, except those whose energy is only an estimate. Each functional relaxes from the last one's structure, and stops once it's predicted to gain under 8 meV more (16 in r²SCAN, after its first step), so distances may be a few hundredths of an Å off its own minimum, or still the last one's. One k-point can split bonds that should be equal, by as much as 6% for a soft centre in a narrow gap, and so a splitting of that size doesn't show a real distortion. A guest's move off its site may be false too. Orbitals are Kohn–Sham ones at the supercell's one k-point, which misses the band edges, and count from that functional's own valence-band top with no correction for the cell's charge, so they aren't transition levels. The nearest atoms needn't all be bonded.", "host_band_edges_on_r²SCAN's_structure_with_the_mean_potentials_aligned": {"r²SCAN": {"valence_band_top_eV": 0.0, "conduction_band_bottom_eV": 2.66}, "HSE06": {"valence_band_top_eV": -0.92, "conduction_band_bottom_eV": 2.95}}, "host_static_permittivity_in_r²SCAN_principal_values": [6.5, 6.9, 7.7], "r²SCAN": {"moments_and_shares": "within VASP's atomic spheres", "by_charge": {"+3": {"nearest_atoms_Å": {"O": [1.79, 1.79, 1.8, 1.8]}, "largest_move_of_a_host_atom_Å": 3.13, "the_cell's_moment_μB": 0, "highest_filled_orbital": {"eV": -0.02, "percent_on_the_guest": 0}, "lowest_empty_orbital": {"eV": 3.36, "percent_on_the_guest": 1}}, "+1": {"nearest_atoms_Å": {"O": [1.78, 1.79, 1.79, 1.81]}, "largest_move_of_a_host_atom_Å": 3.02, "the_cell's_moment_μB": 0, "highest_filled_orbital": {"eV": 2.15, "percent_on_the_guest": 0}, "lowest_empty_orbital": {"eV": 3.67, "percent_on_the_guest": 1}}}}, "HSE06": {"moments_and_shares": "Hirshfeld's and Voronoi's, in our DFT code", "by_charge": {"+3": {"is_settled": false, "nearest_atoms_Å": {"O": [1.78, 1.79, 1.8, 1.8]}, "largest_move_of_a_host_atom_Å": 3.14, "the_cell's_moment_μB": 0, "highest_filled_orbital": {"eV": -0.02, "percent_on_the_guest": 0}, "lowest_empty_orbital": {"eV": 4.6, "percent_on_the_guest": 1}}, "+1": {"is_settled": false, "nearest_atoms_Å": {"O": [1.78, 1.79, 1.79, 1.81]}, "largest_move_of_a_host_atom_Å": 3.01, "the_cell's_moment_μB": 0, "highest_filled_orbital": {"eV": 2.8, "percent_on_the_guest": 0}, "lowest_empty_orbital": {"eV": 4.89, "percent_on_the_guest": 1}}}}, "DD-RSH-CAM": {"moments_and_shares": "Hirshfeld's and Voronoi's, in our DFT code", "by_charge": {"+3": {"is_settled": false, "nearest_atoms_Å": {"O": [1.77, 1.78, 1.79, 1.79]}, "largest_move_of_a_host_atom_Å": 3.14, "the_cell's_moment_μB": 0, "highest_filled_orbital": {"eV": -0.06, "percent_on_the_guest": 0}, "lowest_empty_orbital": {"eV": 6.49, "percent_on_the_guest": 1}}, "+1": {"is_settled": false, "nearest_atoms_Å": {"O": [1.76, 1.78, 1.78, 1.8]}, "largest_move_of_a_host_atom_Å": 2.99, "the_cell's_moment_μB": 0, "highest_filled_orbital": {"eV": 3.43, "percent_on_the_guest": 0}, "lowest_empty_orbital": {"eV": 6.73, "percent_on_the_guest": 1}}}}}, "structure": {"host": {"relaxed_in": "r²SCAN", "relaxed_by": "our DFT code", "cell": {"a": 3.265, "b": 5.614, "c": 5.153}, "sites": [["Mg", "2a", 0, 0.1706, 0], ["Zn", "2b", 0.5, 0.333, 0.5002], ["O", "2a", 0, 0.1638, 0.6163], ["O", "2b", 0.5, 0.3324, 0.1146]], "starting_structure": "an ordered model of a disordered alloy, made by putting other elements into a structure from the Materials Project or the Crystallography Open Database and relaxing it with the learned potential PET-OMat"}, "defect_in_r²SCAN": {"supercell_vectors_Å": [[-6.529, 5.614, 5.153], [-6.529, 5.614, -5.153], [-6.529, -5.614, 5.153]], "the_16_nearest_atoms_from_the_guest_by_charge_Å": {"+3": [["O", 0.01, 1.71, 0.5], ["O", -0.04, -0.08, -1.79], ["O", -1.5, -0.73, 0.68], ["O", 1.46, -0.91, 0.54], ["Mg", 1.57, -0.99, -2.53], ["Mg", 1.63, 2.71, -0.08], ["Zn", -0.03, 1.81, -2.6], ["Zn", 0.01, 1.86, 2.57], ["O", 0.07, 0.0, 3.19], ["Zn", -1.65, -2.61, 0.79], ["Mg", -1.64, 2.74, -0.01], ["Mg", 1.68, -0.89, 2.57], ["Mg", -1.64, -1.03, -2.57], ["Zn", 3.26, -0.1, -0.08], ["Mg", -1.64, -0.76, 2.73], ["Mg", 1.55, -2.89, 0.0]], "+1": [["O", -0.06, 1.74, 0.33], ["O", 1.48, -0.78, 0.64], ["O", 0.03, -0.08, -1.79], ["O", -1.47, -0.88, 0.58], ["Zn", -2.19, 1.48, 1.51], ["Zn", 0.13, 1.8, -2.51], ["Mg", -1.58, -1.0, -2.52], ["Mg", 1.68, -0.99, -2.49], ["Mg", 1.56, -2.76, 0.3], ["Mg", 1.64, 2.76, 0.06], ["Mg", 1.65, -0.82, 2.64], ["Mg", -1.61, -2.84, 0.05], ["Zn", 3.28, 0.06, 0.0], ["O", 0.02, -0.03, 3.29], ["Mg", -1.63, -0.91, 2.72], ["Zn", -3.32, -0.11, -0.14]]}}}, "notes": {"on all the methods": ["Charges from +3 to +1 were calculated, in a supercell of 64 atoms whose images lie 10.0 Å apart. There, at one mean-value k-point, away from Γ, VASP relaxed 86 defect structures with PBEsol, and then, with r²SCAN, the best at each charge that the defect held. A relaxation stops, often at its first step in the second functional, once it is predicted to gain under 4 meV more in the first or 8 meV in the second (16 after its first step), and that gain is counted. One that runs out of steps may have up to 50 meV left. The size correction (after Kumagai and Oba) uses a static permittivity of 6.5 to 7.7 by axis. Of the structures in PBEsol, 60 began from random places, at charges of +3, +2 and +1, and two of these came to no usable end. An earlier best structure at each such charge was also relaxed further in PBEsol, towards a tolerance of 0.2 meV. Where PBEsol left other forms near the best there, the lowest few were relaxed in r²SCAN too. Last, three in PBEsol began from the best structure of a nearby charge. That stage, with its finds carried to nearby charges, lowered the first supercell's own state by 0.33 eV at +3. After all that, three more structures were supplied, since other runs of ours suggested a lower state or a further stable charge. At +3, +2 and +1 there were three that we had reached by relaxations, at this charge or others, from a structure that our searches by DFT had found for another guest in this crystal. Each was relaxed in r²SCAN in the first supercell and, if it was sound there, in the larger one, which decides. That lowered r²SCAN's own state by 1.27 eV at +3, 0.54 eV at +2 and 0.49 eV at +1. Each form that we had reached so was also tried in PBEsol at any nearby charge where it seemed promising, and only the best were supplied.", "But for what was supplied, only its likeliest places and some random ones were calculated, so a lower one may have been missed.", "A guest that takes a host atom's site, and leaves that atom between the others, can count as this defect too, but the search often misses such forms. The values aren't compared with those of the two as separate defects, which may cost less.", "At a charge of +3 and +1 it has in effect taken one Zn's site in the first supercell, so the atom without a site is the host's.", "Only the nearest neighbours are listed, so longer bonds may be left out.", "Every value leaves out spin–orbit coupling, which in r²SCAN hardly changes the host's gap.", "The host was relaxed with its symmetry kept. On a coarser k-mesh that both codes took, VASP's gap with the supercell's PAW files differs from our DFT code's in HSE06 by −0.040 eV (−1.0%), and in DD-RSH-CAM by −0.059 eV (−1.0%). The conduction-band bottom is set by our DFT code's gap, so depths below it from VASP's cells would change by as much against VASP's own.", "DD-RSH-CAM's share of exact exchange comes from the electronic permittivity in r²SCAN, and wasn't made self-consistent. Fitted to the screening in the random-phase approximation on r²SCAN's bands, its inverse range is 1.39 Å⁻¹.", "The search can still miss a lower structure. In 91 settled defects of a random sample, twelve further random starting structures at each charge that they held lowered the least energy at some Fermi level by over 0.1 eV in 11, in r²SCAN's first supercell. The median of those falls was 0.4 eV (17% of the gap), and the largest 1.9 eV. Counting unstable charges too, 27 of 424 states fell by over 0.1 eV. This record's search had one more round than was tested there, and how often that still misses a structure wasn't measured.", "At a charge of +3, the search's last stage replaced its earlier state, for a gain of under 0.5 eV. That earlier state could still be the lower in a larger supercell or a hybrid.", "To scale any error here, 0.1 eV is 2.6% of this crystal's gap in HSE06. The tests and other runs of ours that the methods' notes cite mostly used earlier builds of the programs."], "on r²SCAN": ["Aligned by the mean electrostatic potential, HSE06's valence-band top lies 0.92 eV below r²SCAN's, and its conduction-band bottom 0.29 eV above r²SCAN's, whose gap is 2.66 eV with the supercell's settings. Unless it is said below, a deep level stays put while those edges move, so its depth changes by that edge's shift.", "With r²SCAN, VASP also relaxed the states that are stable or nearly so in a larger supercell, of 160 atoms whose images lie 13.1 Å apart, and corrected them likewise. That changed their energies by +0.02 eV at +3, −0.01 eV at +2 and +0.08 eV at +1. The results include those changes, while the structures are the first cell's. Any other charge takes the change of the nearest one that was repeated. Counting from the valence-band top, the first cell alone gave (+3/+1) unsettled at 3.45 eV; (+1/0) shallow, about 0.084 eV from the conduction-band bottom by a hydrogen-like model. Not all of that is settled.", "The level (+3/+1) is where those two charges cross, but the charge +2 may be stable between them, since no state was found that holds its electron, but with a calculated band mass of 0.3 free-electron masses that would be bound too tightly for a hydrogen-like model. The charge of +1 may not be stable at all, since the state at a charge of +2 may lie lower.", "At a charge of +3, it has 4 O at 1.79 Å, and one Zn atom has moved 3.1 Å away from it. At a charge of +1, it has 4 O at 1.78 to 1.81 Å, and one Zn atom has moved 3.0 Å away from it.", "These energies put the crystal 51 meV per atom above its competing phases of other formulas, so it is taken as level with them, which narrows the chemical potentials' range or fixes them. From its element at 0 K, whatever else that would form, it costs 3.57 eV less.", "No run was made at a negative charge, since the search stops where PBEsol shows no level of the defect's own for more electrons, so such a state isn't ruled out. No search was made for a distortion that traps its electron on the host's atoms, and one so light is taken to stay free.", "These further numbers aren't settled. By r²SCAN's own states, at +3, +2 and +1, (+3/+2) lies 0.29 eV inside the conduction band. A carrier in a wide orbital is counted from its band edge there, and moves with it from r²SCAN to HSE06. The energy of so spread an electron depends on the cell. At its one k-point, the perfect crystal's lowest empty level lies 0.85 eV above the conduction-band bottom.", "No charge more negative than +1 was calculated. The defect may rearrange again to take more carriers, so which of those are stable isn't known.", "These numbers aren't settled, and are only for information. With the Fermi level at the valence-band top, the formation energy came out at 5.39 eV at a charge of 0. Counted from the valence-band top, the runs put the level (+1/0) at 3.78 eV.", "O₂ is taken as no richer than at 1000 K and 1 bar, and all else is at 0 K. With the Fermi level less than 1.78 eV above the valence-band top its energy is below zero, so it would form until it had pushed the Fermi level back. No growth is in equilibrium with so unstable a crystal. ", "The size correction reaches 2.6 eV in the first supercell, so the energy at a charge of +3 is less sure. HSE06 often makes so wide a gap too narrow, by a few tenths of an eV or, in the widest, by over 2 eV, so levels may lie further from one edge or both than is given, and one just inside the true gap may be missed. The edges' error also passes into the formation energies of charged states, and of those with a shallow or localised carrier.", "The chemical potentials rest on energies at 0 K in r²SCAN, by our DFT code, of the elements, the host and any competing phases, each relaxed within its symmetry and searched for lower magnetic states in small cells. Those phases were picked from lists of known and predicted crystals by earlier calculations and learned potentials' estimates, so one may have been missed. Unmeasured cells that seem to be only the host with a little of the guest weren't counted.", "Between the charges +3 and +1 this Al's Bader charge changes by only 0.01 e, so the carriers that make that difference probably lie mostly on the host's atoms."], "on HSE06": ["Our DFT code then relaxed the perfect cell and six of the defect's structures in HSE06, on the same lattice. The perfect cell's atoms moved by up to 0.01 Å, which gained 0.01 eV, and the defect's structures were given the same moves beforehand. The valence-band top and the gap of 3.87 eV are HSE06's by our DFT code for the crystal's own cell, whose atoms were relaxed likewise, but on a k-mesh and with its symmetry kept. That hardly changed the gap.", "The study in r²SCAN has these doubts. No charge more negative than +1 was calculated. The defect may rearrange again to take more carriers, so which of those are stable isn't known. The hybrid started only from what was supplied, and from that study's structures, so a level beside a charge of 0 isn't settled here either.", "At each structure's end our DFT code searched for a lower electronic state, with the net spin free. The atoms were held in that search, so it can miss a state that is lower only once they have moved. For the states that count it found none more than 0.03 eV lower.", "Last, this hybrid relaxed the defect straight from each supplied structure. At +3 and +1 that gave the state that counts, whose gain on relaxing is from there. At +2 that came to no usable end.", "With r²SCAN, VASP also relaxed the states that are stable or nearly so in a larger supercell, of 160 atoms whose images lie 13.1 Å apart, and corrected them likewise. That changed their energies by +0.02 eV at +3, −0.01 eV at +2 and +0.08 eV at +1. HSE06 wasn't run in that cell, and its energies at those charges are given the same changes. Any other charge takes the change of the nearest one that was repeated. But the hybrid's state takes −0.03 eV at +2 instead, which is r²SCAN's change for another of its structures or spins.", "As the Fermi level rises through the gap, the defect's charge seems to go from +3 to +2, then +1, then 0. (+3/+2) isn't settled: at a charge of +2, no state was found that holds its electron, but with a calculated band mass of 0.3 free-electron masses that would be bound too tightly for a hydrogen-like model. Whatever that state's energy, the charges +3 and +1 cross 3.62 eV above the valence-band top and 0.24 eV below the conduction-band bottom. (+2/+1) isn't settled: at a charge of +2, no state was found that holds its electron, but with a calculated band mass of 0.3 free-electron masses that would be bound too tightly for a hydrogen-like model. The charge of +1 may not be stable at all, since the state at a charge of +2 may lie lower. (+1/0) is shallow: no supercell had that charge, and a hydrogen-like model with a calculated band mass of 0.3 free-electron masses binds it by roughly 0.084 eV. No negative state was found to be stable in the gap.", "Counting from the valence-band top, the study from r²SCAN's energies, in the same gap, has (+3/+1) unsettled at 3.48 eV; (+1/0) shallow, about 0.084 eV from the conduction-band bottom by a hydrogen-like model. Not all of that study's levels are settled.", "At a charge of +3, it has 4 O at 1.79 Å, and one Zn atom has moved 3.1 Å away from it. At a charge of +1, it has 4 O at 1.78 to 1.81 Å, and one Zn atom has moved 3.0 Å away from it.", "The defect's own relaxation in HSE06 gained 0.02 eV at +3, 0.02 eV at +2 and 0.02 eV at +1.", "No run was made at a charge of 0, so a deeper state there isn't ruled out. No run was made at a negative charge, since the search stops where PBEsol shows no level of the defect's own for more electrons, so such a state isn't ruled out. No search was made for a distortion that traps its electron on the host's atoms, and one so light is taken to stay free.", "These further numbers aren't settled. By HSE06's own states, at +3, +2 and +1, (+3/+2) lies 0.63 eV inside the conduction band. The energy of so spread an electron depends on the cell. At its one k-point, the perfect crystal's lowest empty level lies 0.88 eV above the conduction-band bottom, and the electron gains up to 0.17 eV by exchange with itself.", "HSE06 often makes so wide a gap too narrow, by a few tenths of an eV or, in the widest, by over 2 eV, so levels may lie further from one edge or both than is given, and one just inside the true gap may be missed."], "on DD-RSH-CAM": ["Our DFT code then relaxed the perfect cell and six of the defect's structures in DD-RSH-CAM, on the same lattice. The perfect cell's atoms moved by up to 0.01 Å, which gained 0.01 eV, and the defect's structures were given the same moves beforehand. The valence-band top and the gap of 5.73 eV are DD-RSH-CAM's by our DFT code for the crystal's own cell, whose atoms were relaxed likewise, but on a k-mesh and with its symmetry kept. That widened the gap by 0.01 eV. DD-RSH-CAM's share of exact exchange falls from 100% at short range to 30% at long range, which is the inverse of the crystal's electronic permittivity, and is half way between at 0.3 Å.", "The study in r²SCAN has these doubts. No charge more negative than +1 was calculated. The defect may rearrange again to take more carriers, so which of those are stable isn't known. The hybrid started only from what was supplied, and from that study's structures, so a level beside a charge of 0 isn't settled here either.", "At each structure's end our DFT code searched for a lower electronic state, with the net spin free. The atoms were held in that search, so it can miss a state that is lower only once they have moved. For the states that count it found none more than 0.03 eV lower.", "Last, this hybrid relaxed the defect straight from each supplied structure. At +3 and +1 that gave the state that counts, whose gain on relaxing is from there. At +2 that came to no usable end.", "With r²SCAN, VASP also relaxed the states that are stable or nearly so in a larger supercell, of 160 atoms whose images lie 13.1 Å apart, and corrected them likewise. That changed their energies by +0.02 eV at +3, −0.01 eV at +2 and +0.08 eV at +1. DD-RSH-CAM wasn't run in that cell, and its energies at those charges are given the same changes. Any other charge takes the change of the nearest one that was repeated. But the hybrid's state takes −0.03 eV at +2 instead, which is r²SCAN's change for another of its structures or spins.", "As the Fermi level rises through the gap, the defect's charge seems to go from +3 to +1, then 0. (+3/+1) lies 5.03 eV above the valence-band top and 0.70 eV below the conduction-band bottom. It takes more than one electron at once (negative U), and there the charge +2 lies 0.65 eV higher. (+1/0) is shallow: no supercell had that charge, and a hydrogen-like model with a calculated band mass of 0.3 free-electron masses binds it by roughly 0.084 eV. No negative state was found to be stable in the gap.", "Counting from the valence-band top, the study from r²SCAN's energies, in HSE06's gap of 3.9 eV, has (+3/+1) unsettled at 3.48 eV; (+1/0) shallow, about 0.084 eV from the conduction-band bottom by a hydrogen-like model. Not all of that study's levels are settled.", "At a charge of +3, it has 4 O at 1.78 Å, and one Zn atom has moved 3.1 Å away from it. At a charge of +1, it has 4 O at 1.76 to 1.80 Å, and one Zn atom has moved 3.0 Å away from it.", "The defect's own relaxation in DD-RSH-CAM gained 0.04 eV at +3, 0.13 eV at +2 and 0.11 eV at +1.", "No run was made at a charge of 0, so a deeper state there isn't ruled out. No run was made at a negative charge, since the search stops where PBEsol shows no level of the defect's own for more electrons, so such a state isn't ruled out. No search was made for a distortion that traps its electron on the host's atoms, and one so light is taken to stay free.", "In our tests on oxides of Zn, Cd or main-group metals, DD-RSH-CAM's gap was usually wider than the measured one, in nine of them by 0.7 eV on average. So this gap may be too wide, and levels may lie nearer one edge or both than is given."]}, "run_times": ["HSE06 single point, with a search for lower states, in our DFT code (64 atoms): 159 s on 8 vCPUs (AMD EPYC).", "HSE06 relaxation, with a search for lower states, in our DFT code, 4 runs (64 to 65 atoms): 133 to 587 s each on 8 vCPUs (AMD EPYC, Intel Xeon).", "HSE06 band edges of the host in our DFT code (8 atoms): 12 s on 16 vCPUs (AMD EPYC).", "HSE06 relaxation of the host's own cell in our DFT code (8 atoms): 16 s on 8 vCPUs (AMD EPYC).", "HSE06 band edges of the host in our DFT code (8 atoms): 24 s on 8 vCPUs (AMD EPYC).", "DD-RSH-CAM single point, with a search for lower states, in our DFT code (64 atoms): 240 s on 8 vCPUs (AMD EPYC).", "DD-RSH-CAM relaxation, with a search for lower states, in our DFT code, 4 runs (64 to 65 atoms): 191 to 1,151 s each on 8 vCPUs (AMD EPYC).", "DD-RSH-CAM band edges of the host in our DFT code (8 atoms): 14 s on 16 vCPUs (AMD EPYC).", "DD-RSH-CAM relaxation of the host's own cell in our DFT code (8 atoms): 81 s on 8 vCPUs (Intel Xeon).", "DD-RSH-CAM band edges of the host in our DFT code (8 atoms): 54 s on 8 vCPUs (Intel Xeon).", "HSE06 relaxation, with a search for lower states, in our DFT code, 3 runs (65 atoms): 14 to 18 s each on one H100.", "DD-RSH-CAM relaxation, with a search for lower states, in our DFT code, 3 runs (65 atoms): 21 to 44 s each on one H100.", "HSE06 single point of a reference in our DFT code (1 atoms): 11 s on 8 vCPUs (AMD EPYC).", "r²SCAN single point, with a search for lower states, in our DFT code, 3 runs (64 to 65 atoms): 29 to 42 s each on 8 vCPUs (AMD EPYC, Intel Xeon).", "r²SCAN single point of a reference in our DFT code (1 atoms): 3 s on 8 vCPUs (AMD EPYC)."]}